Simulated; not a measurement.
{"formula": "PdAl", "space_group": "Pm-3m", "property": "relaxed structure and ground state", "method": {"name": "r²SCANh", "program": "dft", "in_general": "The crystal is relaxed with density functional theory in a plane-wave PAW code, using r²SCANh, a hybrid of r²SCAN with a tenth of exact exchange, with spin. DFT starts from a learned potential's guess (PET-MAD or PET-OMat) where that lies near the starting structure, and from the starting structure too where the guess goes far. A few collinear magnetic orders are tried wherever a moment survives, and the relaxation keeps the starting symmetry unless such an order lowers it. All this is at 0 K, for perfectly ordered crystals, without zero-point energy, spin–orbit coupling, a Hubbard U or long-range dispersion forces. Here r²SCAN relaxes each crystal first and searches its magnetic orders. r²SCANh then relaxes it again on a coarser k-mesh, and its energy is corrected to the usual mesh by the change that r²SCAN shows between the two. That leaves an error of about 2 meV per atom in an insulator, and up to 20 in a metal. Where both functionals give a crystal no moments and a gap of over 0.15 eV, and r²SCAN shows that the coarser mesh displaces its structure, that is corrected in the same way."}, "notes": ["r²SCANh began from r²SCAN's result, and ran on a coarser k-mesh. Its energy is corrected to the usual mesh by the change that r²SCAN shows between the two, which in a metal leaves it uncertain by 5 to 20 meV per atom."], "structure": {"cell": {"a": 3.045}, "sites": [["Pd", "1a", 0, 0, 0], ["Al", "1b", 0.5, 0.5, 0.5]], "relaxed_in": "r²SCANh", "starting_structure": "a calculated one from the Materials Project", "before_relaxation": {"space_group": "Pm-3m", "cell": {"a": 3.051}, "sites": [["Pd", "1a", 0, 0, 0], ["Al", "1b", 0.5, 0.5, 0.5]]}}, "values": {"volume_Å3_per_atom": 14.11, "density_g_per_cm3": 7.85, "formation_energy_eV_per_atom": -0.968, "band_gap_eV": 0.0, "magnetic_order": "none"}, "notes_on_the_results": {"notes": ["Relaxed PdAl: space group Pm-3m, 2 atoms in the primitive cell, 14.11 Å³ per atom, 7.85 g/cm³", "Neighbours: Pd has 8 Al at 2.64 Å and 6 Pd at 3.04 Å. Al has 8 Pd at 2.64 Å and 6 Al at 3.04 Å.", "Formation energy: −0.968 eV per atom, from fcc Pd (space group Fm-3m, ferromagnetic in the lowest state that our search found in r²SCANh, unlike the real metal) and fcc Al (space group Fm-3m).", "Magnetism: no moments. No lower state with moments came from a search in r²SCAN, or from a start with high spins in r²SCANh.", "r²SCAN had relaxed the crystal to 14.21 Å³ per atom.", "Band gap (r²SCANh): none, so it is a metal."]}, "run_times": {"this_calculation": ["r²SCAN single point, 6 runs (2 atoms): from 3 s (2,048 k-points, spin-polarised, light settings) to 12 s (8,788 k-points) on 4 vCPUs, summing to 39 s.", "r²SCAN relaxation, 2 runs (2 atoms): 3 s (3,456 k-points, 2 steps) and 9 s (8,788 k-points, 5 steps) on 4 vCPUs.", "r²SCANh single point, 3 runs (2 atoms, 1,458 k-points): from 24 s to 95 s (spin-polarised) on 16 vCPUs (Intel Xeon), summing to 2.9 min.", "r²SCANh relaxation (2 atoms, 1,458 k-points, 4 steps): 94 s on 16 vCPUs (Intel Xeon).", "Together these used 75 vCPU-minutes."]}}